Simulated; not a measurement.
{"formula": "Ce2CoSi3", "space_group": "P6/mmm", "property": "magnetic ordering temperature, exchange couplings and magnons", "method": {"name": "r²SCAN linear response, with a classical Monte Carlo", "program": "The DFT code and UppASD 6.0.2"}, "notes": ["The spins are turned slightly, with all the electrons free to relax, and the energy is mapped on E = −Σ J e·e over pairs of unit vectors, so a positive J favours parallel spins.", "The response is on a k-mesh of 432 points, with 132 empty bands and a smearing of 0.1 eV.", "The Curie–Weiss temperature is much rougher than an ordering temperature, and can have the wrong sign where couplings compete.", "An element's sites are numbered as they come in the structure.", "The remaining notes are on the crystal's structure and ground state.", "r²SCAN leaves the 4f electron of trivalent Ce at the Fermi level, which can make an insulator a metal. A partly filled 4f shell has several states in r²SCAN, and a calculation can end in one that is up to 0.1 eV per atom above the lowest.", "r²SCAN can give a metal moments that are too large, or that the real one lacks, and can choose the wrong order."], "caution": "Some of these results are doubtful; see the notes after them.", "structure": {"cell": {"a": 8.032, "c": 4.201}, "sites": [["Ce", "1a", 0, 0, 0], ["Ce", "3f", 0.5, 0, 0], ["Co", "2d", "1/3", "2/3", 0.5], ["Si", "6m", 0.1709, 0.3418, 0.5]], "relaxed_in": "r²SCAN", "starting_structure": "a measured one from the Crystallography Open Database"}, "values": {"curie_temperature_K": null}, "measured": ["Measurements find no magnetic order, down to 0.5 K, by magnetic susceptibility (quoted by Patil et al., arXiv:0907.2979, 2009)."], "ground_state": {"method": "r²SCAN", "program": "dft", "energy_above_hull_meV_per_atom": 0, "magnetic_order": "ferrimagnetic", "kind_of_order_is_decided_in_this_method": false}, "notes_on_the_results": {"notes": ["Because of the f moments of Ce, none of the figures below is given as a value.", "In this calculation it is a metal. Its spins are Co 0.63 μB, within atomic spheres. The moments on Ce1 (0.81 μB) and Ce2 (0.78 μB) count as induced, and not as spins. Spin–orbit coupling is left out, and the functional describes the f moments of Ce badly, so what follows may be far from the truth.", "The chief couplings in meV, each with the first atom's number of such neighbours: Co–Co +6.45 (2 at 4.20 Å), +1.53 (3 at 4.64 Å), +1.97 (6 at 6.26 Å), −0.99 (6 at 8.03 Å), −1.08 (2 at 8.40 Å), −0.51 (6 at 9.60 Å).", "All of one atom's couplings add up to: Co +19.9 meV. The model fades them out between 7 and 14 Å, and each sum is of the faded ones, though the chief couplings are given whole.", "This order isn't quite stable in the model, but cooling it in UppASD finds nothing that is lower by a thousandth of its energy.", "In a classical Monte Carlo (UppASD) it orders at 31 K, against 77 K in mean field. In two directions or three the order has next to no stiffness against a slow twist, since its couplings are weak there, or cancel. The Monte Carlo's figure then rests on what little holds the order together, and on the shape of the sample that was simulated, so it isn't given as a value. Whether and where the real crystal orders would also depend on quantum fluctuations and on the anisotropy, which is left out. The Curie–Weiss temperature is +77 K.", "Magnons, by UppASD's linear spin-wave theory without anisotropy: their band is 159 meV wide, and the long waves depend too much on distant couplings to be settled. The higher magnons would be broadened by the electrons' spin flips.", "The remaining notes are on the crystal's structure and ground state.", "Learned potentials relaxed some other structures of this formula and put them higher, and DFT didn't calculate them, so one may still be lower.", "The magnetic order is undecided, since the lowest states are too close to rank with confidence."]}, "run_times": {"this_property": ["r²SCAN single point (12 atoms, 112 k-points, spin-polarised, light settings): 43 s on 4 vCPUs (AMD EPYC).", "r²SCAN single point with exchange couplings (12 atoms, 432 k-points, spin-polarised): 12 min on 16 vCPUs (AMD EPYC).", "UppASD, classical Heisenberg Monte Carlo temperature scan with the model's ground state and spin waves (2 spins and 96 couplings per cell, supercells of some thousands of spins): 40 s on 16 vCPUs (AMD EPYC).", "Together these used 3.4 vCPU-hours."]}}